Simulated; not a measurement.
{"formula": "Li2Mg8Ni", "space_group": "C2/m", "property": "relaxed structure and formation energy", "method": {"name": "r²SCAN", "program": "dft", "known_error": "On alloys and other crystals with few anions or none in our tests, it missed measured formation enthalpies by 0.05 eV per atom and volumes by 1.5% on average. Its competing phases and elements may have used any of our builds. Put on one zero, their energies agreed within 0.13 meV per atom in nine of ten, but about one magnetic run in fifty ended in another state."}, "notes": ["A learned potential took the relaxation's first steps, and DFT finished it. No distortion of lower symmetry was looked for, except any that an order of spins or orbitals brings, so the crystal may be unstable against one.", "The hull is built from a list of measured and predicted phases of these elements, in the same method. Most of those were relaxed by a learned potential and then loosely by DFT, which in a few left the potential's cell as it was.", "In our tests the cohesive energies of 22 transition metals missed by 0.4 eV per atom on average, and a compound carries its elements' errors in proportion.", "The states at the Fermi level are averaged over about 0.1 eV.", "A label such as Mg1 counts that element's sites, in the structure's order.", "Our list of phases has no other structure of this formula, so none was compared."], "structure": {"cell": {"a": 15.787, "b": 4.713, "c": 5.801, "beta": 93.01}, "sites": [["Li", "4i", 0.3518, 0, 0.8302], ["Mg", "4i", 0.0862, 0, 0.4085], ["Mg", "4i", 0.162, 0, 0.911], ["Mg", "4i", 0.2793, 0, 0.3649], ["Mg", "4i", 0.4669, 0, 0.2335], ["Ni", "2a", 0, 0, 0]], "relaxed_in": "r²SCAN", "before_relaxation": {"source": "a calculated one from the Alexandria database", "space_group": "C2/m", "cell": {"a": 15.78, "b": 4.673, "c": 5.93, "beta": 94.38}, "sites": [["Li", "4i", 0.351, 0, 0.8306], ["Mg", "4i", 0.0873, 0, 0.4077], ["Mg", "4i", 0.1626, 0, 0.9126], ["Mg", "4i", 0.2808, 0, 0.3652], ["Mg", "4i", 0.4678, 0, 0.2328], ["Ni", "2a", 0, 0, 0]]}}, "values": {"formation_energy_eV_per_atom": -0.044, "energy_above_hull_meV_per_atom": 20, "cohesive_energy_eV_per_atom": 2.0, "band_gap_eV": 0.0, "states_at_fermi_level_per_eV_per_atom": 0.34, "unenhanced_sommerfeld_coefficient_mJ_per_K2_per_mol_of_atoms": 0.8, "density_g_per_cm3": 2.06, "volume_Å3_per_atom": 19.59, "magnetic_order": "none", "dimensions_of_bonding": 3, "is_polar": false, "nearest_neighbours_Å": {"Mg–Ni": 2.64, "Li–Mg": 2.81}, "neighbours": {"Li": "11 Mg at 2.81 to 3.36 Å", "Mg1": "1 Ni at 2.67 Å, 2 Li at 2.93 Å and 10 Mg at 2.97 to 3.39 Å", "Mg2": "1 Ni at 2.64 Å, 3 Li (2 at 2.81 and 1 at 3.06 Å) and 7 Mg at 3.02 to 3.20 Å", "Mg3": "4 Li (1 at 2.88, 2 at 3.30 and 1 at 3.36 Å) and 9 Mg at 3.00 to 3.39 Å", "Mg4": "2 Ni at 2.78 Å, 2 Li at 2.89 and 2.91 Å and 9 Mg at 2.95 to 3.28 Å", "Ni": "8 Mg (2 at 2.64, 2 at 2.67 and 4 at 2.78 Å) [cube]"}, "shortest_distances_of_other_pairs_Å": {"Li–Ni": 3.43}, "lowest_mixture_of_other_formulas": [{"formula": "LiMg2", "space_group": "I4/mmm", "share_of_atoms": 0.545, "formation_energy_eV_per_atom": -0.056, "structure_is_from": "the Materials Project"}, {"formula": "Mg2Ni", "space_group": "P6_222", "share_of_atoms": 0.273, "formation_energy_eV_per_atom": -0.123, "structure_is_from": "the Materials Project"}, {"formula": "Mg", "share_of_atoms": 0.182}], "energy_above_that_mixture_meV_per_atom": 20}, "notes_on_the_results": {"notes": ["The formation energy is relative to bcc Li, hcp Mg and ferromagnetic fcc Ni.", "The relaxed crystal is itself among the listed phases, one from Alexandria.", "No lower state came from starting with parallel or opposed spins."]}, "run_times": {"relaxation_and_ground_state": ["The learned potential PET-OMat, first guess at the structure, which DFT may not use (11 atoms): 18 s on 4 vCPUs (AMD EPYC).", "r²SCAN single point, 5 runs (11 atoms): from 8 s (162 k-points, light settings) to 18 s (196 k-points, light settings) on 4 vCPUs (Intel Xeon), summing to 67 s.", "r²SCAN single point, 7 runs: from 6 s (22 atoms, 98 k-points, spin-polarised, light settings) to 30 s (11 atoms, 162 k-points, spin-polarised, light settings) on 16 vCPUs, summing to 85 s.", "r²SCAN relaxation, 2 runs (11 atoms): 6 s (192 k-points, 5 steps) and 18 s (480 k-points, 4 steps) on 16 vCPUs.", "r²SCAN single point with band energies (11 atoms, 216 k-points, bands at 316 k-points): 8 s on 16 vCPUs (AMD EPYC).", "Together these used 37 vCPU-minutes."]}}